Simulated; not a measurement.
{"formula": "Bi14O16(SeO4)5", "space_group": "C2", "property": "point defect", "of": {"defect": "La on Bi's site", "site": ["Bi", "4c", 0.0262, 0.0028, 0.3217]}, "method": {"name": "r²SCAN supercell at one k-point, searched from several starting structures in PBEsol, corrected for its size, and set against HSE06's band edges", "program": "VASP 6.6.1, with our DFT code for the band edges and the permittivity, and pydefect 0.10.1 for the correction", "known_error": "This sort of defect wasn't checked systematically, but donors' levels deeper than 0.1 eV were 0.4 eV from measured ones on average, and anion vacancies' 0.6 eV; formation energies were 0.5 eV off for Schottky and Frenkel pairs, nearly all in halides, and a like calculation of neutral oxygen vacancies was 0.8 eV off."}, "notes": ["The band edges are HSE06's, by our DFT code, 3.9 eV apart. Aligned by the mean electrostatic potential, HSE06's valence-band top lies 0.54 eV below r²SCAN's, and its conduction-band bottom 0.29 eV above r²SCAN's, whose gap is 3.03 eV with the supercell's settings. These values leave out spin–orbit coupling, which narrows the ground state's gap by 0.38 eV. Unless it is said below, a deep level stays put while those edges move, so its depth changes by that edge's shift.", "An electron that might trap itself beside it wasn't sought. This La has its usual valence at a charge of 0, so at −2 the last electrons may be trapped on the host's atoms beside it. This La has no valence electron left to give once the defect's charge is 0, so at +4 the further holes are on the host's atoms. Only the nearest neighbours are listed, so longer bonds may be left out.", "The remaining notes are on the crystal's structure and ground state.", "With spin–orbit coupling a gap in r²SCAN is usually too narrow, so it needn't be nearer the real one than the gap without."], "caution": "Some of these results are doubtful; see the notes after them.", "values": {"stable_charges": null, "transition_levels": null, "formation_energy_with_fermi_level_at_valence_band_top_eV": null, "formation_energy_with_fermi_level_in_mid_gap_eV": null}, "structure": {"cell": {"a": 35.095, "b": 5.72, "c": 8.316, "beta": 101.44}, "sites": [["Bi", "4c", 0.0262, 0.0028, 0.3217], ["Bi", "4c", 0.0513, 0.499, 0.6129], ["Bi", "4c", 0.1021, 0.4945, 0.2621], ["Bi", "4c", 0.1314, 0.9895, 0.5538], ["Bi", "4c", 0.1788, 0.0031, 0.2172], ["Bi", "4c", 0.2107, 0.5707, 0.5323], ["Bi", "4c", 0.2441, 0, 0.8178], ["Se", "2a", 0, 0.4949, 0], ["Se", "4c", 0.0796, 0.0038, 0.938], ["Se", "4c", 0.1682, 0.5238, 0.893], ["O", "2b", 0, 0.2317, 0.5], ["O", "2b", 0, 0.7249, 0.5], ["O", "4c", 0.0132, 0.3366, 0.8538], ["O", "4c", 0.0356, 0.6575, 0.1016], ["O", "4c", 0.0443, 0.8658, 0.8116], ["O", "4c", 0.0669, 0.1319, 0.0991], ["O", "4c", 0.0732, 0.2731, 0.4307], ["O", "4c", 0.0778, 0.7592, 0.4444], ["O", "4c", 0.0967, 0.1939, 0.823], ["O", "4c", 0.1139, 0.8183, 0.0203], ["O", "4c", 0.1344, 0.5819, 0.7304], ["O", "4c", 0.1479, 0.2227, 0.3695], ["O", "4c", 0.1519, 0.7395, 0.3828], ["O", "4c", 0.1575, 0.4089, 0.0602], ["O", "4c", 0.1938, 0.7643, 0.9525], ["O", "4c", 0.1997, 0.9244, 0.6181], ["O", "4c", 0.1992, 0.3426, 0.8296], ["O", "4c", 0.2295, 0.7376, 0.3308], ["O", "4c", 0.232, 0.2197, 0.3066]], "relaxed_in": "r²SCAN", "starting_structure": "a guess, made by putting other elements into another crystal's structure, and relaxing or resizing it with learned potentials"}, "ground_state": {"method": "r²SCAN", "program": "our DFT code", "energy_above_hull_meV_per_atom": 0, "magnetic_order": "none"}, "notes_on_the_results": {"notes": ["Charges from +4 to −2 were calculated, in a supercell of 110 atoms whose images lie 10.1 Å apart. There, at one mean-value k-point, away from Γ, VASP relaxed 27 defect structures with PBEsol, and then, with r²SCAN, the best at each charge that the defect held. A relaxation stops, often at its first step in the second functional, once it is predicted to gain under 4 meV more in the first or 8 meV in the second, and that gain is counted. One that runs out of steps may have up to 50 meV left. The size correction (after Kumagai and Oba) uses a static permittivity of 22 to 47 by axis. Of three sites it is on the one that is lowest at a charge of 0, by 0.11 and 0.86 eV in PBEsol. Its other charges were started only there, and on another site its levels may differ. Of the seven sites that Bi has, only three were calculated.", "The defect's levels aren't settled, since at a charge of −1 and −2 a run didn't finish or didn't settle.", "The study goes on without counting those runs of the defect, so none of the numbers below is settled. As the Fermi level rises through the gap, the defect's charge goes from +4 to 0, then −2. (+4/0) isn't settled: at a charge of +1, its electron might trap itself in so polar a crystal, and no distortion that would trap it was calculated. The charge of 0 may not be stable at all, since the state at a charge of +1 may lie lower. (0/−2) lies 2.20 eV above the valence-band top and 1.66 eV below the conduction-band bottom. It takes more than one electron at once (negative U), and there the charge −1 lies 0.46 eV higher.", "At a charge of 0, it has 8 O at 2.45 to 2.60 Å, where Bi had 8 O at 2.30 to 2.76 Å. At a charge of −2, it has 8 O at 2.44 to 2.60 Å, where Bi had 8 O at 2.30 to 2.76 Å, and 2 O atoms have moved 0.9 Å away from the defect's site. At a charge of +4, it has 8 O at 2.50 to 2.69 Å, where Bi had 8 O at 2.30 to 2.76 Å, and 4 O atoms have moved 1.2 to 1.3 Å off their sites.", "Formation energy, not settled: 0.12 eV with the Fermi level in mid-gap (−2.59 eV at the valence-band top and −3.21 eV at the conduction-band bottom), with chemical potentials, counted from the elements at 0 K, of −9.97 eV for La and −3.06 eV for Bi, in equilibrium with solid Bi₁₀O₁₂(SeO₄)₃ (structure by analogy), solid Bi₂O₂(SeO₃) from the Materials Project and solid La₂(SeO₄)₃ (structure by analogy). By these energies the crystal can't form from O₂ at 1000 K and 1 bar (−1.10 eV for O), so the growth that needs the least of that gas is taken, whether or not it is the best. Where the energy is below zero, the defect would form until it had moved the Fermi level.", "At a charge of −1 the defect can capture an electron from the conduction-band bottom, which frees 2.12 eV. Its luminescence isn't settled, since its levels aren't, so these numbers are only for information. The atoms then move, by 3.9 amu^½ Å in mass-weighted distance, and give 1.17 eV to phonons, so the emission peaks at 0.95 eV. Of that relaxation, 0.11 eV is the correction for the cell's size, mostly for the ions' polarisation beyond it. The motion and its forces are only those within the cell. By the forces that set off that motion, the phonons' mean energy is 55 meV, and so the Huang–Rhys factor is 21. That makes the band 0.60 eV wide at half its height in the cold, and 0.67 eV at 300 K. The two states' parabolas cross 0.19 eV up, which is the classical barrier to capture without light. Any error in HSE06's gap passes into these energies. This capture is at the level (−1/−2), 1.74 eV above the valence-band top and 2.12 eV below the conduction-band bottom. That isn't among the levels above, since the state at a charge of −1 misses being stable by 0.46 eV where it comes nearest. In that state, with one unpaired electron and 86% of the atoms' spin on two O and one Se, it has 8 O at 2.45 to 2.59 Å, where Bi had 8 O at 2.30 to 2.76 Å, and 2 O atoms have moved 0.7 Å away from the defect's site.", "At a charge of −1 and −2 at least one starting structure didn't settle, or rearranged the whole cell, and is left out. Where La has a partly filled d or f shell, its levels are less sure, since r²SCAN misplaces such a shell.", "These further numbers aren't settled. A state at a charge of +1 isn't counted, since a carrier might trap itself more deeply. If it is counted, then by r²SCAN's own states, at +4, +3, +2, +1, 0, −1 and −2, (+4/0) lies 0.68 eV above the valence-band top, and the metastable (+2/+1) lies 1.53 eV below the conduction-band bottom. At a charge of +1 the search for a trapped hole found one that is bound by 0.50 eV, but only 23% of it lies on its leading atom. The distortion that traps the hole costs 0.66 eV, so that its light would peak at 2.70 eV.", "The remaining notes are on the crystal's structure and ground state.", "The ground state's band edges weren't searched for again with spin–orbit coupling, so its gap with that may be too wide.", "Without spin–orbit coupling, a wide gap in r²SCAN of an oxide of Bi is typically within about 10% of the measured edge of absorption."]}, "run_times": {"this_property": ["Our DFT code, r²SCAN single point (55 atoms, 60 k-points): 39 s on 16 vCPUs (AMD EPYC).", "Our DFT code, HSE06 single point with band energies (55 atoms, 15 k-points, bands at 3 k-points): 7.6 min on 32 vCPUs (AMD EPYC).", "Our DFT code, r²SCAN single point with band energies (55 atoms, 25 k-points, bands at 4 k-points): 28 s on 16 vCPUs (AMD EPYC).", "Our DFT code, r²SCAN DFPT Γ-point phonons, permittivity and Born charges with their ground state (55 atoms, 15 k-points, further k-points of its own for the field's response): 10 min on 16 vCPUs (AMD EPYC).", "Our DFT code, r²SCAN DFPT Γ-point phonons with their ground state (55 atoms, 60 k-points): 51 min on 16 vCPUs (AMD EPYC).", "pydefect, finite-size charge corrections, 33 runs: 2 to 11 s each on 4 vCPUs, summing to 1.7 min.", "Its runs, timed or not, include those on the perfect crystal, and any on an element, but not those behind its hull of competing phases."]}}